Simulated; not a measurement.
{"formula": "LaAg2Cl5", "space_group": "C2/c", "property": "refractive index and optical absorption", "method": {"name": "r²SCAN+rVV10 by independent particles, moved to HSE06's gap, without excitons, local fields, phonons or spin–orbit coupling", "program": "dft", "known_error": "In our tests on 54 crystals with direct gaps over 1.2 eV, it missed the refractive index measured below the gap by 3% on average, while Abbe numbers were about a quarter too high, and absorption near the edge was often only half the measured."}, "notes": ["r²SCAN+rVV10 misplaces the f levels of La, so the transitions from or to them are unreliable.", "The onsets rest on HSE06's gap, which is too narrow in such halides, and leave out excitons, which lower a real edge and so take back part of that error. In our tests on five, that gap lay from 1.5 eV under the measured edge of absorption to 0.3 above it.", "The remaining notes are on the crystal's structure and ground state.", "r²SCAN+rVV10 puts Cu's and Ag's filled d levels too high, so such a compound's gap is typically 1 to 2 eV too narrow, and can close."], "structure": {"cell": {"a": 12.919, "b": 7.037, "c": 10.064, "beta": 111.43}, "sites": [["Ag", "8f", 0.1168, 0.467, 0.191], ["La", "4a", 0, 0, 0], ["Cl", "4e", 0, 0.8155, 0.25], ["Cl", "8f", 0.0938, 0.3361, 0.4452], ["Cl", "8f", 0.2078, 0.1504, 0.1457]], "relaxed_in": "r²SCAN+rVV10", "starting_structure": "a calculated one from the Alexandria database"}, "values": {"refractive_index_at_long_wavelengths": 1.88, "electronic_permittivity": 3.52, "refractive_index_at_589_nm": 1.92, "refractive_index_at_589_nm_by_polarisation": {"at 21° from c": 1.88, "along b": 1.93, "at 42° from a": 1.94}, "birefringence_at_long_wavelengths": 0.05, "birefringence_at_589_nm": 0.056, "abbe_number": 30, "onset_of_direct_absorption_at_1_per_μm_eV": 4.51, "onset_above_band_gap_eV": 0.32, "onset_of_direct_absorption_at_10_per_μm_eV": 4.67, "direct_absorption_at_589_nm_per_μm": 0, "efficiency_of_an_ideal_solar_cell_0.5_μm_thick_by_direct_absorption_percent": 0.0}, "ground_state": {"method": "r²SCAN+rVV10", "program": "dft", "energy_above_hull_meV_per_atom": 97, "magnetic_order": "none"}, "notes_on_the_results": {"notes": ["Every transition is moved up by 1.00 eV, which makes the least direct gap 4.31 eV, as in HSE06. The band gap in HSE06 is 4.19 eV, and without phonons nothing is absorbed between the two.", "The transition across r²SCAN+rVV10's least direct gap, at Γ, is weak: its Kane energy 2|p|²/m is 0.04 eV, as a mean over polarisations. The first transition at that point whose mean Kane energy is 1 eV or more lies 1.37 eV higher.", "The polarisations' onsets lie close together: their spread, from where one reaches 1 per μm to where all do, is 0.05 eV.", "Up to 11 eV, the mean ε₂, smoothed by 0.1 eV, has peaks of 4.3 at 7.7 eV and 4.1 at 10.2 eV."]}, "run_times": {"this_property": ["HSE06 single point with band energies (16 atoms, 15 k-points, bands at 5 k-points): 22 s on 16 vCPUs (Intel Xeon).", "r²SCAN+rVV10 single point with independent-particle optics (16 atoms, 48 k-points, 24-point k-mesh for the optics, 185 bands, k·p interpolation between the k-points): 2.6 min on 4 vCPUs (Intel Xeon).", "r²SCAN+rVV10 single point with independent-particle optics (16 atoms, 48 k-points, 1 k-point for the optics, 58 empty bands): 69 s on 4 vCPUs (Intel Xeon).", "Together these used 21 vCPU-minutes."]}}